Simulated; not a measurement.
{"formula": "Mg6GaSn5", "space_group": "P2/m", "property": "Mössbauer parameters", "of": {"nucleus": "119Sn"}, "method": {"name": "r²SCAN", "program": "dft", "known_error": "In our tests its isomer shifts missed 27 measured ones by 0.12 mm/s on average, and its splittings were typically a quarter off, and too large for tin(II)."}, "notes": ["The parameters are for atoms at rest. Velocities are for the γ ray of 23.87 keV. The splitting has the sign of eQVzz, for the excited level's tabulated quadrupole moment Q of −132 mb (Stone, IAEA, INDC(NDS)-0833, 2021). A site's number counts its element's sites in the structure's order.", "The isomer shift is against CaSnO₃ or SnO₂, from the density at the nucleus by a straight line that is fitted to the measured shifts of 27 sites. How well it ranks similar crystals hasn't been tested.", "Spin–orbit coupling is left out, which can move the gradients at and beside Sn. In our tests it moved some heavy elements' by next to nothing, and Bi's in Bi₂Se₃ by over half.", "The remaining notes are on the crystal's structure and ground state.", "r²SCAN puts grey tin, the reference for Sn, about 0.1 eV per atom too far below white tin, the metal (against the real difference in Mehl et al., arXiv:2010.07168). So a metal's formation energy can be about 0.1 eV too high for each Sn atom, as our fit to measured intermetallics also finds, with a wide scatter. That changes its energy above the hull only where elemental Sn is a competing phase."], "values": {"sites": {"Sn1": {"isomer_shift_mm_per_s": 2.37, "quadrupole_splitting_mm_per_s": 0.8, "Vzz_1e21_V_per_m2": -8.89, "asymmetry": 0.74, "Vzz_axis": "at 45° to its shortest bond (to Mg)"}, "Sn2": {"isomer_shift_mm_per_s": 2.41, "quadrupole_splitting_mm_per_s": 0.81, "Vzz_1e21_V_per_m2": -9.71, "asymmetry": 0.08, "Vzz_axis": "at 47° to its shortest bond (to Mg)"}, "Sn3": {"isomer_shift_mm_per_s": 2.45, "quadrupole_splitting_mm_per_s": 0.93, "Vzz_1e21_V_per_m2": -11.2, "asymmetry": 0.13, "Vzz_axis": "at 49° to its shortest bond (to Mg)"}}, "mean_isomer_shift_mm_per_s": 2.42}, "structure": {"cell": {"a": 5.354, "b": 6.566, "c": 7.774, "beta": 95.02}, "sites": [["Mg", "2i", 0, 0.2441, 0], ["Mg", "4o", 0.3346, 0.245, 0.6748], ["Ga", "1d", 0.5, 0, 0], ["Sn", "1e", 0.5, 0.5, 0], ["Sn", "2m", 0.1727, 0, 0.3295], ["Sn", "2n", 0.1679, 0.5, 0.3361]], "relaxed_in": "r²SCAN", "starting_structure": "a calculated one from the Alexandria database"}, "ground_state": {"method": "r²SCAN", "program": "dft", "energy_above_hull_meV_per_atom": 119, "magnetic_order": "none"}, "notes_on_the_results": {"notes": ["At Sn1, a coarser mesh of k-points changes the quadrupole splitting by 0.08 mm/s.", "At Sn2, a coarser mesh of k-points changes the quadrupole splitting by 0.05 mm/s.", "At Sn3, a coarser mesh of k-points changes the quadrupole splitting by 0.06 mm/s.", "By Löwdin's projections, Sn1's valence shell holds 1.71 s and 3.37 p electrons, of which the p orbital along the axis of Vzz holds 1.33 electrons, and the two across it 1.02 each on average; Sn2's valence shell holds 1.73 s and 3.35 p electrons, of which the p orbital along the axis of Vzz holds 1.33 electrons, and the two across it 1.01 each on average; Sn3's valence shell holds 1.74 s and 3.32 p electrons, of which the p orbital along the axis of Vzz holds 1.34 electrons, and the two across it 0.99 each on average. These counts move charge from anions to cations, so they compare only between sites with like neighbours, and to about 0.03 electron. In our tests such counts followed large changes of a gradient, but not always those of about 10%. In a few test crystals an s electron was worth about +3.6 mm/s of shift, and a p electron −0.4."]}, "run_times": {"this_property": ["r²SCAN single point with electric field gradients, 2 runs (12 atoms): 14 s (320 k-points) and 19 s (672 k-points) on 16 vCPUs (AMD EPYC).", "r²SCAN single point (12 atoms, 324 k-points): 17 s on 16 vCPUs (AMD EPYC).", "Together these used 13 vCPU-minutes."]}}